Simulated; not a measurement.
{"formula": "Cs3Fe2Cl9", "space_group": "P6_3/mmc", "property": "relaxed structure and formation energy", "method": {"name": "r²SCAN+U+rVV10 (U = 2.5 eV on Fe)", "program": "dft", "known_error": "On oxides and halides with a U in our tests, it missed measured formation enthalpies by 0.03 eV per atom and volumes by 2% on average. Its competing phases and elements may have used any of our builds. Put on one zero, their energies agreed within 0.13 meV per atom in nine of ten, but about one magnetic run in fifty ended in another state."}, "notes": ["A learned potential took the relaxation's first steps, and DFT finished it. No distortion of lower symmetry was looked for, except any that an order of spins or orbitals brings, so the crystal may be unstable against one.", "The hull is built from a list of measured and predicted phases of these elements, in the same method. Most of those were relaxed by a learned potential and then loosely by DFT, which in a few left the potential's cell as it was.", "The energies of the metals with a U, and of O₂, F₂ and Cl₂, each have a shift that is fitted to measured formation enthalpies.", "A label such as Cs1 counts that element's sites, in the structure's order.", "The formation energy is relative to bcc Cs, Fe's fitted energy and Cl₂'s fitted energy.", "Its gap is called direct or indirect in the zone of the magnetic cell, which is twice as large as the crystal's primitive cell and folds its bands.", "In our tests on five chlorides and bromides, the gap in r²SCAN with a U was up to 1.5 eV too narrow.", "r²SCAN+U+rVV10 can choose the wrong magnetic order, or give one to a crystal that really has none."], "structure": {"cell": {"a": 7.195, "c": 17.697}, "sites": [["Cs", "2b", 0, 0, 0.25], ["Cs", "4f", "1/3", "2/3", 0.0816], ["Fe", "4f", "1/3", "2/3", 0.6545], ["Cl", "6h", 0.5154, 0.0308, 0.25], ["Cl", "12k", 0.1746, 0.3492, 0.5891]], "relaxed_in": "r²SCAN+U+rVV10 (U = 2.5 eV on Fe)", "before_relaxation": {"source": "a measured one from the Crystallography Open Database", "space_group": "P6_3/mmc", "cell": {"a": 7.235, "c": 17.78}, "sites": [["Cs", "2b", 0, 0, 0.25], ["Cs", "4f", "1/3", "2/3", 0.0831], ["Fe", "4f", "1/3", "2/3", 0.6538], ["Cl", "6h", 0.5172, 0.0344, 0.25], ["Cl", "12k", 0.177, 0.354, 0.5894]]}}, "values": {"formation_energy_eV_per_atom": -1.696, "energy_above_hull_meV_per_atom": 0, "band_gap_eV": 2.37, "gap_is_direct": true, "least_direct_gap_eV": 2.37, "density_g_per_cm3": 3.47, "volume_Å3_per_atom": 28.33, "magnetic_order": "antiferromagnetic", "kind_of_order_is_decided_in_this_method": true, "net_moment_μB_per_formula_unit": 0.0, "dimensions_of_bonding": 3, "is_polar": false, "nearest_neighbours_Å": {"Fe–Cl": 2.29, "Cs–Cl": 3.58}, "neighbours": {"Cs1": "12 Cl (6 at 3.58 and 6 at 3.60 Å) [CsCl₁₂ anticuboctahedron]", "Cs2": "12 Cl (6 at 3.60, 3 at 3.61 and 3 at 3.74 Å) [CsCl₁₂ cuboctahedron]", "Fe": "6 Cl (3 at 2.29 and 3 at 2.53 Å) [FeCl₆ octahedron, uneven bonds, angles 80 to 97°]", "Cl1": "2 Fe at 2.53 Å (84° apart) and 4 Cs (2 at 3.60 and 2 at 3.74 Å)", "Cl2": "1 Fe at 2.29 Å and 4 Cs (1 at 3.58, 2 at 3.60 and 1 at 3.61 Å)"}, "shortest_distances_of_other_pairs_Å": {"Fe–Fe": 3.38}, "lowest_mixture_of_other_formulas": [{"formula": "CsFeCl4", "space_group": "Pnma", "share_of_atoms": 0.857, "formation_energy_eV_per_atom": -1.543, "structure_is_from": "the Materials Project"}, {"formula": "CsCl", "space_group": "Pm-3m", "share_of_atoms": 0.143, "formation_energy_eV_per_atom": -2.285, "structure_is_from": "the Materials Project"}], "energy_above_that_mixture_meV_per_atom": -47}, "measured": ["Measured at an unlisted temperature: a = 7.235 Å and c = 17.780 Å (Kovsarnechan et al., Journal of Inorganic and Nuclear Chemistry 40, 2009, 1978; COD 4031468). The relaxed volume is 1.6% smaller. In the measured cell, the relaxed fractional coordinates put every atom within 0.04 Å of its measured place.", "The measured magnetic order is antiferromagnetic, collinear, with k = (1/2, 0, 0), at 1.6 K, by neutron diffraction, on a powder (Gao et al., arXiv:2405.18973, 2024).", "The measured ordered moment of its Fe atoms is 4.23 μB, at 1.6 K, by neutron diffraction, on a powder (Gao et al., arXiv:2405.18973, 2024).", "The measured Néel temperature is about 5.4 K, by neutron diffraction, on a powder (Gao et al., arXiv:2405.18973, 2024).", "A real order can be non-collinear, or repeat over a longer distance than any of the few arrangements that are calculated.", "An ordered moment that is measured by neutrons includes the orbital part, and in an antiferromagnet is lowered by zero-point fluctuations of the spins, while a calculated one is the spin within a sphere.", "Measured: volume 28.79 Å³/atom (diffraction)."], "notes_on_the_results": {"notes": ["Through its 6 Cl, Fe shares a face with 1 Fe. That count leaves out Cs.", "Another structure of this formula, one from the Materials Project in space group P-3m1, lies 29 meV per atom above the crystal.", "Occupations of the d shells' natural orbitals, out of 1 for each spin, with U = 2.5 eV on Fe: Fe, majority 1.00 × 5 and minority 0.32 × 2, 0.10, 0.09 × 2."]}, "run_times": {"relaxation_and_ground_state": ["r²SCAN+U+rVV10 single point, 14 runs (spin-polarised): from 9 s (28 atoms, 32 k-points, light settings) to 83 s (56 atoms, 54 k-points) on 16 vCPUs, summing to 5.5 min.", "r²SCAN+U+rVV10 single point (28 atoms, 32 k-points, light settings): 22 s on 4 vCPUs (AMD EPYC).", "r²SCAN+U+rVV10 relaxation (28 atoms, 18 k-points, spin-polarised, 6 steps): 23 s on 16 vCPUs (AMD EPYC).", "r²SCAN+U+rVV10 single point with band energies, 2 runs (56 atoms, 54 k-points, spin-polarised): 57 s (bands at 4 k-points) and 1.8 min (bands at 27 k-points) on 16 vCPUs (AMD EPYC).", "Together these used 2.3 vCPU-hours."]}}